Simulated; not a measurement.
{"formula": "K2MgF4", "space_group": "I4/mmm", "property": "large polarons", "method": {"name": "r²SCAN, by Fröhlich's model and Feynman's solution of it, from the band masses, the Born charges and the vibrations at Γ", "program": "dft", "known_error": "In our tests on six simple semiconductors and halides, the electrons' coupling lay within 20% of the value that follows from measurements in five (listed by Devreese, arXiv:cond-mat/0004497) and was half of it in CuCl (whose measured phonon we took from memory), and holes, edges of d or f bands and compounds of Pb, Bi or Po weren't tested."}, "notes": ["Masses are in electron masses, at the polar phonons' energy from each band edge, and α is the Fröhlich coupling. The model leaves out short-range forces, which can trap a carrier whatever its α.", "Here k is in the reciprocal vectors of the cell that is given.", "The remaining notes are on the crystal's structure and ground state.", "The gap of a halide in r²SCAN is typically 25 to 35% too narrow, by our tests."], "caution": "Some of these results are doubtful; see the notes after them.", "values": {"electron_frohlich_coupling": 4.57, "electron_polaron_binding_meV": 218, "electron_polaron_mass_m_e": 1.8, "hole_frohlich_coupling": 13.6, "hole_polaron_binding_meV": null, "hole_polaron_mass_m_e": null, "mean_longitudinal_polar_phonon_meV": 45}, "structure": {"cell": {"a": 3.959, "c": 13.126}, "sites": [["K", "4e", 0, 0, 0.3524], ["Mg", "2a", 0, 0, 0], ["F", "4c", 0, 0.5, 0], ["F", "4e", 0, 0, 0.1522]], "relaxed_in": "r²SCAN", "starting_structure": "a calculated one from the Materials Project"}, "ground_state": {"method": "r²SCAN", "program": "dft", "energy_above_hull_meV_per_atom": 0, "magnetic_order": "none"}, "notes_on_the_results": {"notes": ["ε∞ is 1.96 and ε₀ is 5.93, and 1/ε∞ − 1/ε₀, as a mean over directions, is 0.340. The longitudinal polar modes that screen most lie between 25 and 68 meV.", "Electrons, at Γ: the conductivity mass is 0.57, and α uses ⟨√m⟩² = 0.57. Summed over the polar modes, α is 4.57, and with a mean phonon of 45 meV the length √(ħ/2mω) is 12.2 Å. The polaron is bound by 218 meV, and its mass is 1.8.", "Holes, at the zone-boundary point k = (0.5, 0.5, 0): the conductivity mass is 4.7, and α uses ⟨√m⟩² = 5.0. Summed over the polar modes, α is 13.64, and with a mean phonon of 45 meV the length √(ħ/2mω) is 4.1 Å. The polaron is bound by 1010 meV, and its mass is 3600. The polaron's binding and mass count as no value, since so strongly coupled a carrier may well trap itself and hop, which a large polaron's model doesn't describe."]}, "run_times": {"this_property": ["r²SCAN DFPT Γ-point phonons, permittivity and Born charges with their ground state (7 atoms, 100 k-points, further k-points of its own for the field's response): 20 s on 4 vCPUs (AMD EPYC).", "r²SCAN single point with band energies, 2 runs (7 atoms, 100 k-points): 5 s (bands at 42 k-points) and 6 s (bands at 49 k-points) on 4 vCPUs (AMD EPYC).", "Together these used 2.1 vCPU-minutes."]}}